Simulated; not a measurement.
{"title": "Diffusion of Rh through NiAl, by Al vacancies", "series": ["Guests in NiAl, on the Al site", "Rh in intermetallic compounds, on a host atom's site"], "method": "Plane-wave PAW DFT in our DFT code, in a neutral periodic cell of the ideal crystal, of fixed size, at 0 K, with no zero-point energy or spin–orbit coupling. The learned potential PET-OMat-S 1.0 proposed starting structures, and gives none of the values. r²SCAN relaxed them with quicker settings: a 2×2×2 k-mesh, a smearing of 0.2 eV, coarser grids, larger cores for a host's late metals, and plane waves that fade out around 390 eV. r²SCAN's energies are single points at those structures, on a 6×6×6 mesh (interpolated from a coarser one) with that cutoff at 510 eV and a search for lower electronic and magnetic states, and are extrapolated from a smearing of 0.1 eV to none. PBEsol, RPBE and optB86b-vdW gave single points on the coarse mesh, with spin only where r²SCAN has moments and with those structures stretched to each one's own lattice, and take r²SCAN's correction for the mesh.", "search": "The potential found 14 forms and tried 91 paths between them. r²SCAN then made 21 relaxations, screened the saddles that could matter by single points, and made 7 climbing-image elastic bands, from bent starts. No saddle's vibrations were calculated. The search allows one vacancy, within 5.2 Å of the guest, and at most one host atom on a wrong site, so it leaves out clusters of vacancies. This is diffusion through the perfect lattice, while in a real film grain boundaries are often much faster.", "definitions": "The migration barrier is the highest saddle of the lowest path found on which the guest can travel without end, over the defect's lowest form. The pair has to travel as a whole, so the vacancy must also get round the guest, or leave it and come back. A binding energy is positive where the two attract. The activation energies are the highest saddle over the lone guest on its site, with and without the cost of making the vacancy, and hold at low temperature while few guests are paired. But where a vacancy costs less than the binding energy, most guests on these sites are paired in equilibrium, so the one with equilibrium vacancies counts from the pair, and equals the migration barrier. Clusters aren't allowed for. A guest that prefers another sort of site has to pay that difference too. A removed host atom goes to a reservoir at either of two limits. Each is where the host meets that pure element (face-centred cubic Ni; face-centred cubic Al) or, if that comes first, where the other element's vacancies cost nothing. Each method has its own limits, which are named as in r²SCAN. These are outer bounds, which ignore antisites, the host's other compounds and any that the guest would form. A relaxation volume is by how much the defect would swell a free crystal, and directions are on the conventional cell's three axes.", "known_errors": "Against measurements, the main method's activation energies with equilibrium vacancies, taken at a pure element's chemical potential or midway between the two and not at these records' narrower limits, were 51% off on average (2.25 eV, and at worst 101% too high, for Mo in MoSi₂) for 10 cases in TiC, ZrC, NbC, NiAl, MoSi₂, TiSi₂, CoSi₂ and TiN, and 9 were too high. That misses our mark for the values. The other functionals erred alike. The cell's size and the search's limits explain a part. The rest, which wasn't tested, is probably that real samples are off stoichiometry, and diffuse by clusters of defects or along boundaries. So diffusion in a real film may be many decades faster. The barrier wasn't checked apart from the other terms. In tests, a final mesh 1.6 times as dense moved 9 barriers by 0.01 eV on average (0.4% of their size, and 0.03 eV at most), and 21 vacancies' formation energies by 0.03 eV on average (1.4% of their size, and 0.13 eV at most). Cells of twice the size moved 14 barriers by 0.09 eV on average (3.0% of their size, and 0.39 eV at most), and 12 vacancies' formation energies by 0.07 eV on average (2.3% of their size, and 0.29 eV at most). VASP in our DFT code's place moved 7 barriers by 0.01 eV on average (0.3% of their size, and 0.02 eV at most), and 4 vacancies' formation energies by 0.01 eV on average (0.3% of their size, and 0.02 eV at most). The search can miss a lower path or form. Of 53 routes that a test searched again, twice as hard and with other potentials, 4 ended with a saddle or a resting form over 0.1 eV lower, and 2 with one that much higher, by up to 23% of the barrier. Binding energies are less sure in proportion. The denser mesh moved 7 of them by 0.03 eV on average (9% of their size, and 0.06 eV at most), and the larger cells moved 10 by 0.04 eV (10%, and 0.14 eV at most).", "doubts": ["Some of these results are doubtful; see the notes after them."], "host": {"name": "NiAl", "structure": "CsCl type", "space_group": "Pm-3m (221)", "r²SCAN lattice constants, Å": [2.864, 2.864, 2.864], "r²SCAN bulk modulus, GPa": 176, "supercell": "108 sites, at least 12.15 Å from their images", "formation energy, eV per atom": {"r²SCAN": -0.67, "PBEsol": -0.67, "RPBE": -0.64, "optB86b-vdW": -0.66}, "r²SCAN mean Bader charges, e": {"Ni": -1.94, "Al": 1.94}, "r²SCAN chemical potentials, in eV from the pure elements'": {"Ni-rich": {"Ni": 0.0, "Al": -1.35}, "Al-rich (where Ni vacancies cost nothing)": {"Ni": -1.06, "Al": -0.29}}}, "values": {"migration barrier, eV": {"r²SCAN": 2.33, "PBEsol": 2.26, "RPBE": 1.99, "optB86b-vdW": 2.08}, "vacancy's formation energy, eV": {"against pure Al": {"r²SCAN": 2.3, "PBEsol": 2.22, "RPBE": 2.09, "optB86b-vdW": 2.13}, "Ni-rich": {"r²SCAN": 0.96, "PBEsol": 0.88, "RPBE": 0.81, "optB86b-vdW": 0.82}, "Al-rich (where Ni vacancies cost nothing)": {"r²SCAN": 2.01, "PBEsol": 2.0, "RPBE": 1.86, "optB86b-vdW": 1.88}}, "activation energy with equilibrium vacancies, eV": {"Ni-rich": {"r²SCAN": 2.98, "PBEsol": 2.82, "RPBE": 2.47, "optB86b-vdW": 2.58}, "Al-rich (where Ni vacancies cost nothing)": {"r²SCAN": 4.04, "PBEsol": 3.94, "RPBE": 3.51, "optB86b-vdW": 3.64}}, "the lone vacancy": "It rebuilds itself, which gains 0.47 eV in r²SCAN with the quicker settings. Empty or shared site: Ni. An atom of Ni stands on a site of Al.", "binding energy of the lowest pair, eV": {"r²SCAN": 0.31, "PBEsol": 0.31, "RPBE": 0.33, "optB86b-vdW": 0.32}, "activation energy at a fixed concentration of vacancies, eV": {"r²SCAN": 2.03, "PBEsol": 1.94, "RPBE": 1.66, "optB86b-vdW": 1.76}, "the path's highest hop that moves the guest": {"in which": "the guest moves 2.29 Å", "its top over the lowest pair, eV": {"r²SCAN": 1.1, "PBEsol": 1.15, "RPBE": 0.94, "optB86b-vdW": 1.05}}, "directions": "That barrier is for travel in all three dimensions.", "agreement": "r²SCAN, PBEsol, RPBE and optB86b-vdW put the migration barrier from 1.99 to 2.33 eV, a spread of 15% of r²SCAN's value."}, "rates": {"about": "Each is log₁₀ of a rate in s⁻¹, as ν exp(−E/kT) with that functional's energy. ν is 6 THz, the frequency in a sine-shaped well of the limiting hop's r²SCAN height, length and mass. That leaves out the entropy and the number of equivalent hops, which can add two or more decades, and an error of 0.1 eV is 0.75 decades at 400 °C.", "one pair's passages over the highest saddle": {"100 °C": {"r²SCAN": -18.7, "PBEsol": -17.7, "RPBE": -14.0, "optB86b-vdW": -15.3}, "400 °C": {"r²SCAN": -4.7, "PBEsol": -4.1, "RPBE": -2.1, "optB86b-vdW": -2.8}, "800 °C": {"r²SCAN": 1.8, "PBEsol": 2.2, "RPBE": 3.5, "optB86b-vdW": 3.0}}}, "the lowest form, in r²SCAN": {"form": "The guest is on a site of Al, 0.15 Å from its centre. Empty or shared site: Ni (2.3 Å from the guest). An atom of Ni (3.8 Å from the guest) stands on a site of Al.", "guest's nearest atoms' distances, Å": {"Ni": [2.57, 2.57, 2.57, 2.6, 2.6, 2.61, 2.64], "Al": [2.6, 2.61, 2.62, 2.88, 2.89, 2.89]}, "guest's Bader charge, e": -1.2, "guest's Bader volume, Å³": 19.2, "guest's moment, μB": 0.0, "relaxation volume, Å³": -6.3, "atoms around the guest (x y z from it, Å)": "Ni 1.42 -1.62 -1.40; Ni -1.62 1.42 -1.40; Ni 1.38 1.38 1.68; Ni -1.55 1.39 1.55; Al 2.60 0.07 0.01; Ni 1.40 -1.55 1.55; Al 0.07 2.60 0.01; Ni -1.57 -1.56 -1.39; Al -0.04 -0.04 -2.62; Ni -1.53 -1.52 1.52; Al -0.08 -2.88 0.08; Al -0.09 -0.09 2.88; Al -2.88 -0.08 0.08"}, "the highest saddle, in r²SCAN": {"on a hop in which": "an atom of Al moves 2.82 Å", "that atom's nearest atoms' distances, Å": {"Ni": [2.26, 2.26, 2.31, 2.31], "Al": [2.92]}, "guest's nearest atoms' distances, Å": {"Ni": [2.53, 2.53, 2.56, 2.56, 2.58, 2.58, 2.62, 2.62], "Al": [2.64, 2.77, 2.84, 2.86, 2.86, 3.04]}, "guest's Bader charge, e": -0.85, "guest's Bader volume, Å³": 17.2, "guest's moment, μB": 0.0, "relaxation volume, Å³": 0.7, "atoms around the guest (x y z from it, Å)": "Ni -1.49 1.43 -1.47; Ni -1.48 -1.43 -1.47; Ni -1.26 -1.76 1.38; Ni -1.27 1.75 1.38; Ni 1.49 1.56 1.42; Ni 1.49 -1.56 1.42; Ni 1.52 1.45 -1.57; Ni 1.52 -1.45 -1.57; Al -0.03 0.00 2.64; Al 2.77 0.00 -0.05; Al 0.00 0.00 -2.84; Al 0.08 2.85 -0.15; Al 0.08 -2.85 -0.15; Al -2.68 -0.01 1.42"}, "path": {"about": "Energies here are r²SCAN's with the quicker settings, over form A, which is the lowest with the final ones. These hops can be repeated without end, and each round advances the guest by 4.05 Å along [0 1 -1] on average.", "forms": {"A": {"energy, eV": 0.0, "form": "The guest is on a site of Al, 0.15 Å from its centre. Empty or shared site: Ni (2.3 Å from the guest). An atom of Ni (3.8 Å from the guest) stands on a site of Al."}, "B": {"energy, eV": 0.02, "form": "The guest is on a site of Ni, 0.04 Å from its centre. Empty or shared site: Al (2.4 Å from the guest). An atom of Ni (2.6 Å from the guest) stands on a site of Al."}, "C": {"energy, eV": 0.1, "form": "The guest is on a site of Ni, 0.05 Å from its centre. Empty or shared site: Al (2.4 Å from the guest). An atom of Ni (2.6 Å from the guest) stands on a site of Al."}, "D": {"energy, eV": 0.71, "form": "The guest is on a site of Al, 0.02 Å from its centre. Empty site: Al (4.0 Å from the guest)."}, "E": {"energy, eV": 0.9, "form": "The guest is on a site of Al, 0.08 Å from its centre. Empty site: Al (2.9 Å from the guest)."}}, "hops": [{"from": "A", "to": "B", "in which": "the guest moves 2.29 Å", "top, eV": 1.1}, {"from": "B", "to": "C", "in which": "an atom of Al moves 2.84 Å", "top, eV": 1.76}, {"from": "C", "to": "B", "in which": "an atom of Al moves 2.84 Å", "top, eV": 1.76}, {"from": "B", "to": "A", "in which": "the guest moves 2.29 Å", "top, eV": 1.1}, {"from": "A", "to": "D", "in which": "an atom of Ni moves 2.26 Å", "top, eV": 0.96}, {"from": "D", "to": "E", "in which": "an atom of Al moves 2.82 Å", "top, eV": 2.33}, {"from": "E", "to": "D", "in which": "an atom of Al moves 2.82 Å", "top, eV": 2.33}, {"from": "D", "to": "A", "in which": "an atom of Ni moves 2.26 Å", "top, eV": 0.96}]}, "notes_on_the_results": {"doubts": ["With the quicker settings r²SCAN also found a structure 0.25 eV under the lowest pair, in which two or more host atoms are on wrong sites. It isn't counted.", "A host atom's hop limits the path, and atoms can take wrong sites well under its top. Cycles with two host atoms on wrong sites weren't tried, so the barrier is an upper bound."]}, "run_times": ["r²SCAN relaxation of the perfect supercell, in our DFT code (108 atoms): 32 s on 16 vCPUs (AMD EPYC).", "r²SCAN single points at the full cutoff, on the fine mesh with a search for lower electronic states, and on the coarse mesh, in our DFT code, 8 runs (107 to 108 atoms): 1,017 to 4,720 s each on 16 vCPUs (AMD EPYC, Intel Xeon).", "single points in PBEsol, RPBE, optB86b-vdW, in our DFT code, 4 runs (107 to 108 atoms): 93 to 1,108 s each on 8 vCPUs (AMD EPYC, Intel Xeon).", "relaxations of a reference crystal or molecule in each functional, in our DFT code, 8 runs (1 to 2 atoms): 6 to 23 s each on 8 vCPUs (AMD EPYC, Intel Xeon).", "a search for forms and paths with the learned potential PET-OMat-S 1.0, which only proposes structures (107 atoms): 749 s on 8 vCPUs (AMD EPYC).", "a stretch of the search for the lowest path, which is many r²SCAN relaxations and elastic bands, in our DFT code (107 atoms): 1,419 s on 16 vCPUs (AMD EPYC).", "a search for single sites' forms with the learned potential PET-OMat-S 1.0, which only proposes structures, 2 runs (107 to 108 atoms): 89 to 195 s each on 4 vCPUs (AMD EPYC).", "r²SCAN relaxations of one site, in our DFT code, 2 runs (107 to 108 atoms): 54 to 70 s each on 8 vCPUs (AMD EPYC)."]}